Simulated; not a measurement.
{"formula": "Ba2SmSbO6", "space_group": "Fm-3m", "property": "orbital make-up of the electronic states", "method": {"name": "r²SCAN, with Löwdin's projections of the states", "program": "our DFT code", "known_error": "In our tests on 61 crystals, our DFT code and VASP agreed within 0.05 eV on a centre and 1 point on a share nine times in ten, but another choice of orbitals often changes a share by 10 to 60% of itself, and typically moves a centre by 0.1 eV, or by 0.3 for an early metal's d and 0.7 for a metal's p."}, "notes": ["Our DFT code projects the states on free atoms' orbitals, made orthogonal by Löwdin's method, and our own script averages over energy, so counts and shares are approximate.", "A shell's centre is the mean energy of the middle 80% of its filled states, over all its element's atoms, and its marks are the means around their 10% and 90% points. Its count includes its share of the bonds, so a formally empty shell has one too.", "What a shell has below the lowest energy that is counted, as in the 2s bands of N, O and F, is left out, so its count can be short.", "Energies are from the valence-band top, and states are counted down to −12 eV, or −17 for Ba 5p and Sb 5s. A shell may have gaps between its marks, so its centre is a mean and needn't be a level. Weight in a distant band can pull a mark far out, and the centre too.", "The shares of the highest filled and the lowest empty state are means over any states that are degenerate with them. Those within 0.3 eV can differ, since a flatter band nearby can outweigh that state.", "The empty d shell of Ba is projected on for the shares, and not for the counts.", "The d shells of Ba and Sm are wide enough to take in part of the neighbours' states, so their weight in the filled states can be too high.", "These states are calculated without spin–orbit coupling, which would split Ba 5p and Sb 5p.", "The remaining notes are on the crystal's structure and ground state.", "Sm is calculated as trivalent, with its 4f electrons held in the core, so their moment and levels are left out. Its PAW file is pslibrary's, regenerated with an added f projector that was set by agreement with VASP.", "Sm's empty 4f level may really lie below the conduction band, and narrow the gap.", "The gap in r²SCAN is usually too narrow, unless a real 4f level lies inside it.", "The ground state's values with spin–orbit coupling are our DFT code's without it, plus the changes that VASP finds in r²SCAN, since our DFT code can't add it with our PAW files that hold 4f electrons in the core."], "caution": "Some of these results are doubtful; see the notes after them.", "values": {"filled_shells": {"Ba 5p": {"electrons_per_atom": 5.9, "centre_eV": -10.85, "lower_mark_eV": -11.0, "upper_mark_eV": -10.5}, "Sm 5d": {"electrons_per_atom": 1.5, "centre_eV": -2.4, "lower_mark_eV": -6.6, "upper_mark_eV": -1.1}, "Sb 5s": {"electrons_per_atom": 0.7, "centre_eV": -7.09, "lower_mark_eV": -9.1, "upper_mark_eV": -6.8}, "Sb 5p": {"electrons_per_atom": 1.1, "centre_eV": -3.9, "lower_mark_eV": -4.3, "upper_mark_eV": -3.2}, "O 2p": {"electrons_per_atom": 5.1, "centre_eV": -1.6, "lower_mark_eV": -4.2, "upper_mark_eV": -0.4}}, "shares_within_0.3_eV_of_the_valence_band_top_percent": {"O 2p": 97, "Ba 5d": 2, "the rest": 1}, "shares_within_0.3_eV_of_the_conduction_band_bottom_percent": {"Sb 5s": 28, "O 2p": 22, "Sm 5d": 9, "the rest": 41}, "shares_of_the_highest_filled_state_percent": {"O 2p": 99, "the rest": 1}, "shares_of_the_lowest_empty_state_percent": {"Sb 5s": 19, "O 2p": 17, "the rest": 63}}, "structure": {"cell": {"a": 8.537}, "sites": [["Ba", "8c", 0.25, 0.25, 0.25], ["Sm", "4a", 0, 0, 0], ["Sb", "4b", 0.5, 0.5, 0.5], ["O", "24e", 0.267, 0, 0]], "relaxed_in": "r²SCAN", "starting_structure": "a measured one from the Crystallography Open Database"}, "ground_state": {"method": "r²SCAN", "program": "our DFT code", "energy_above_hull_meV_per_atom": 0, "magnetic_order_without_4f_moments": "none"}, "notes_on_the_results": {"notes": ["The highest energy at which Ba 5p holds most of the states is −10.68 eV, and the next band begins 3.20 eV above that.", "The rest of the states lies in shells that aren't named, such as most elements' outer s, or in no orbital, as between the atoms. At the conduction-band bottom it is so large that the named shells are a poor description. Most metals' empty p shells aren't projected on, so their neighbours' counts and shares take in part of that weight."]}, "run_times": {"this_property": ["Our DFT code, r²SCAN single point with density of states, 2 runs (10 atoms, 5×5×5 k-mesh, 11×11×11 k-mesh for the density of states): 6 s each on 16 vCPUs (AMD EPYC).", "Of these, the runs added for the analysis of the shells (methods run: r²SCAN) used 96 vCPU-seconds.", "Of these, the runs added for the analysis of the band edges (methods run: r²SCAN) used 96 vCPU-seconds.", "A calculation may also rest on runs that weren't added for it."]}}